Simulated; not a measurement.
{"material": "amorphous Ga₃₉Sn₃₄Zn₂₇ oxide", "nominal_atomic_percent": {"Ga": 15.38, "O": 60.55, "Sn": 13.41, "Zn": 10.65}, "how_its_cells_were_made": "The learned potential PET-MAD-S 1.6 cooled 6 melts of about 104 atoms (starting temperature 3300 to 3700 K) at 73 to 80 K/ps, with its pressure corrected to DFT's, to 45% of their starting temperature, and then to 300 K in a few ps. VASP, in r²SCAN+rVV10 without spin, then relaxed each glass's atoms and volume at 0 K. Springs kept the hot anions from pairing. So fast a quench leaves more disorder than a real glass has, and the composition may really crystallise or unmix.", "cell": "Number 1 of 6. One cell's values scatter about the glass's.", "atoms_in_the_cell": {"Ga": 16, "O": 63, "Sn": 14, "Zn": 11}, "structure": {"method": "A learned potential's quench, last relaxed in r²SCAN+rVV10 by our DFT code.", "cubic_cell_side_angstrom": 10.728, "positions_angstrom": {"Ga": [[2.86, 7.4, 8.5], [5.79, 5.49, 8.56], [0.44, 10.58, 0.63], [1.09, 8.22, 5.84], [9.89, 7.95, 2.82], [2.95, 0.39, 2.82], [0.58, 3.17, 8.37], [6.12, 4.19, 1.1], [3.53, 0.2, 10.36], [6.64, 6.99, 3.8], [9.8, 0.34, 6.64], [9.44, 6.19, 5.34], [6.81, 1.02, 6.27], [0.89, 5.42, 3.41], [5.43, 8.92, 1.4], [8.42, 10.68, 9.24]], "O": [[6.57, 4.23, 9.94], [5.06, 3.3, 2.63], [4.04, 9.65, 2.71], [1.21, 8.08, 7.73], [7.0, 2.49, 5.11], [3.1, 0.97, 4.56], [1.44, 3.45, 10.04], [7.24, 5.7, 1.38], [5.08, 0.97, 7.11], [9.9, 6.19, 9.91], [2.68, 8.77, 4.94], [6.7, 8.5, 2.69], [4.45, 4.07, 5.48], [2.48, 2.77, 7.22], [2.08, 6.51, 9.96], [8.06, 1.31, 7.75], [7.17, 8.1, 5.27], [4.66, 6.99, 9.14], [8.82, 6.7, 3.66], [10.13, 4.27, 3.7], [0.78, 4.82, 7.49], [6.59, 8.21, 0.03], [4.81, 8.88, 7.1], [7.24, 0.55, 2.65], [6.34, 3.4, 7.56], [0.09, 1.71, 4.51], [7.46, 1.39, 10.21], [9.33, 10.59, 0.27], [10.2, 2.23, 1.28], [0.5, 6.7, 4.85], [2.34, 0.06, 7.07], [3.48, 1.18, 1.26], [4.3, 4.47, 0.54], [9.4, 7.77, 1.07], [4.77, 7.03, 4.14], [9.49, 7.3, 6.79], [1.16, 0.06, 2.32], [5.78, 10.66, 4.94], [8.67, 4.61, 6.04], [3.03, 6.65, 6.76], [1.63, 0.6, 10.07], [2.7, 5.83, 3.01], [6.79, 5.15, 3.91], [7.55, 3.14, 1.83], [4.13, 7.57, 1.37], [0.33, 5.4, 1.53], [0.76, 8.98, 10.42], [4.05, 1.93, 9.71], [4.07, 4.57, 8.26], [1.88, 4.19, 4.82], [6.1, 6.0, 6.74], [7.38, 6.55, 8.8], [9.63, 3.42, 9.32], [8.31, 0.11, 5.59], [0.17, 9.83, 5.69], [7.3, 9.45, 8.38], [5.17, 10.16, 10.68], [2.21, 3.24, 2.32], [3.25, 9.27, 9.23], [9.31, 9.59, 3.29], [10.07, 10.34, 8.33], [1.05, 7.86, 2.38], [10.65, 2.04, 7.0]], "Sn": [[8.4, 1.38, 1.27], [7.77, 2.94, 8.94], [2.99, 2.98, 0.45], [3.57, 4.1, 3.64], [5.51, 8.88, 9.11], [6.6, 4.35, 5.71], [0.55, 7.1, 0.42], [2.64, 4.73, 6.63], [7.44, 9.77, 4.09], [1.32, 9.91, 8.61], [8.03, 6.83, 10.66], [3.97, 10.31, 5.89], [3.18, 7.82, 3.15], [4.39, 2.63, 7.91]], "Zn": [[10.44, 6.31, 8.1], [3.77, 6.23, 0.14], [0.07, 10.59, 3.92], [10.51, 3.99, 0.3], [4.79, 7.25, 6.03], [7.67, 7.78, 7.17], [1.63, 1.56, 5.83], [8.45, 4.79, 2.78], [0.43, 2.64, 2.89], [9.87, 3.18, 5.44], [6.34, 2.11, 3.36]]}}, "density": {"method": "The volume that VASP's r²SCAN+rVV10 gave after the learned potential's quench.", "known_error": "It was 4% from the measured density (root mean square) in 45 oxide glasses and dense films.", "g_per_cm3": 6.06}, "thermal_conductivity": {"method": "Calculated by the harmonic theory of Allen and Feldman, in r²SCAN+rVV10 without spin, by our plane-wave PAW DFT code. That relaxed the cell's atoms again at its volume, to 0.003 eV/Å, and found its force constants by perturbation theory, at 500 eV and Γ. They were interpolated to 4×4×4 wavevectors, with the long-ranged forces of the Born charges. A mode's diffusivity sums its couplings to the others by the heat flux, and we gave that sum's delta function a Gaussian's standard deviation of 1 meV, which is four spacings of the lower half of the modes. The modes have Bose–Einstein statistics, and the structure is frozen at every temperature. Anharmonicity, the long free paths of sound waves, any electrons' heat and a film's interfaces are left out.", "known_error": "It usually reads low, and it failed its check on films. For about 55 bulk oxide glasses at room temperature, it gave a median 0.8 of the measured value, and 0.65 to 1.1 for eight in ten. About a quarter of those were measured as diffusivities, which we multiplied by our own heat capacities. For 19 oxide and nitride films the median was 0.8 too, but that range was 0.5 to 1.6, and it predicted the changes between one laboratory's films no better than assuming none. In–Zn and In–Ga–Zn oxides read 0.45 to 0.75, and no oxide of Hf or Zr could be checked. Other temperatures are nearly unchecked, and the cold values can be much lower still, as Si₃N₄'s was at 100 K.", "at_300_k_w_per_m_k": 0.876, "along_x_y_and_z_at_300_k_w_per_m_k": [0.872, 0.836, 0.92], "by_temperature_w_per_m_k": {"100 K": 0.476, "150 K": 0.634, "200 K": 0.744, "250 K": 0.821, "300 K": 0.876, "400 K": 0.944, "500 K": 0.981, "600 K": 1.0}}, "dielectric_response": {"method": "Perturbation theory in r²SCAN+rVV10 by our DFT code, on a shifted 2×2×2 mesh, with the ions' part from the harmonic modes at Γ. One soft mode can dominate that part in a cell.", "known_error": "These weren't themselves checked against measurements. In 356 oxide cells both constants were a median 2% above those of a method in VASP, whose static constant erred by about 25% against measured oxides. That one was 1.6 to 1.8 times too high for five of nine films with much La or Zr, and only 0.4 to 0.6 of the four highest measured constants, those of Nb₂O₅, SrTa₂O₆, LaLuO₃ and a bismuth borate.", "electronic_dielectric_constant": 4.1, "static_dielectric_constant": 14.4, "mean_born_charges_e": {"Ga": 3.09, "O": -2.05, "Sn": 4.01, "Zn": 2.17}}, "run_times": ["r²SCAN+rVV10 relaxation, perturbation theory with a field and Allen–Feldman sums in our DFT code (104 atoms): 589 s on 16 vCPUs (AMD EPYC)."]}